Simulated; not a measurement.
{"subject": "A step of wet etching: the Si–O bond of Si(OH)₂–O in the ring Si(OH)₂O(SiH₂O)₃, attacked in water by HF, with 3 further water molecules", "context": "The cluster is a free molecule that stands for one site of SiO₂, with no lattice to hold it. The etchant is met in dilute HF. Clusters and etchants are crossed systematically, so this needn't be a workable etch, and one step's rate isn't a film's etch rate.", "cluster_smiles": "O[Si:1]1(O)O[SiH2]O[SiH2]O[SiH2][O:2]1", "etchant_smiles": "[FH:3]", "numbered_atoms": "1 is the centre, 2 leaves it, and 3 or an atom like it attacks. Protons on N, O, S and halogens are free to move, so the names are of the starting forms.", "total_charge": 0, "method": {"search": "A learned potential (OrbMol-v2), with a correction for the solvent that we fitted to DFT, searched at random for the complexes, intermediates and saddles, with protons passing directly or by way of the other molecules. It kept only paths on which the named etchant breaks the named bond, though a water may bind the centre too, and which leave the cluster's other bonds whole. So an attack by another of the molecules, on another bond or on a capping group may be faster. Most of that search ran on a quicker network that we taught to copy the potential, which then refined the lowest. All structures are closed shells, so no path by way of radicals, or of the solid's own electrons and holes, was searched.", "structures_and_vibrations": "B3LYP-D4 in PySCF, in a C-PCM continuum of water with SMD's radii (but at least 2 Å for metals), then converged the lowest candidates, followed each saddle downhill to both its ends by relaxations in short steps, and gave the vibrations, by differences of its forces. Its basis is def2-SVP on H to F, and def2-TZVP on heavier atoms without the main groups' f functions, with diffuse functions on N, chalcogens and halogens. Every structure, vibration and energy here is from DFT or beyond. ", "energies": "Final energies are single points by PySCF, in the def2-TZVPD basis with density fitting, in SMD's continuum of water at 25 °C, with SMD18's radii for Br and I and at least 2 Å for each metal. Elements past Kr have def2's scalar-relativistic core potentials, and there is no other relativity, no spin–orbit coupling and no counterpoise correction. The second continuum is C-PCM, with 1.2 times the van der Waals radii (1.32 Å for H, and at least 2.4 Å for metals) and no surface tensions. The values in a vacuum are on the same structures. There most ions with two or more negative charges don't bind their last electrons, which only the basis holds in. CCSD(T) is a composite estimate of its basis limit in a vacuum, with ωB97M-V's solvation energy added: Hartree–Fock in quadruple zeta, MP2's correlation extrapolated from triple and quadruple zeta (both by PySCF), and Psi4's DLPNO-CCSD(T) less its local MP2 in triple zeta, with its normal cut-offs, but for a tight one on pairs and looser ones on triples. The bases are jun-cc-pV(n+d)Z for H, B to F and Al to Cl, cc-pwCVnZ for the d block, and aug-cc-pwCVnZ less its highest diffuse shell for the heavier p block, with core potentials from Cu on. The d block's outer cores and the heavier p block's d shells are correlated, and other cores are frozen. On 14 small reactions of ours, the local approximation was 0.014 eV (0.6% of their mean size) from canonical CCSD(T) on average, and at most 0.04 eV (3%), and bound every complex a little too weakly.", "charges_and_bond_orders": "Charges, Wiberg's bond orders (both in intrinsic atomic orbitals) and frontier levels are ωB97M-V's in SMD. Atoms are numbered by their lines in that point's own structure, and angles are in degrees.", "free_energies": "A free energy adds to each method's energy the zero-point and thermal terms of a rigid rotor and harmonic oscillator, with Grimme's free-rotor entropy for soft modes, at 1 mol/L. Each state is the lowest arrangement that was found for it, with no symmetry number or entropy of conformers, so values are for one bond. Changes of conformer and of hydrogen bonds, the moves of protons away from an intermediate's centre or within the reactants' and products' complexes, and a metal's uptake of water are all taken to be fast.", "barriers_and_rates": "The barrier is the largest rise in free energy along the path, from the separate reactants, their complex, or any intermediate that is reached before that rise's top. B3LYP-D4, with estimated thermal terms, judges which minima off the path are so reached. But where such a minimum seemed deep enough to raise the barrier, and its way in lay within about 30 kJ/mol of that top, ωB97M-V at 25 °C settles it for all methods. Every method's barrier is along the path that is lowest by ωB97M-V, which needn't be its own lowest. Rates are Eyring's, with no tunnelling or recrossing. The continuum is that of pure water at 25 °C at every temperature, which is a rough stand-in for a hot or concentrated bath, and its own entropy is counted in the energy. Bringing molecules together costs a gas's entropy here, so a barrier from the separate reactants probably grows too fast with temperature, by roughly 15 kJ/mol in 100 K, and these rates give no reliable activation energy."}, "known_errors": "These calculations missed their check against measurements, in every method. On 31 measured rates of molecules in water, ωB97M-V's barriers are 13 kJ/mol (17%) off on average, which is over a hundredfold in rate. It orders 49 of 53 clearly different pairs of molecules' rates rightly, but its differences are about as far off as the measured ones are large. Against 19 etch rates of Si, Ge and their compounds, each taken as one site's barrier, it's 27 kJ/mol (30%) off, and orders only 16 of 21 clear pairs rightly, so it doesn't predict selectivities. Its 22 activation energies are 30 kJ/mol (51%) too low on average. No molecule tested an oxidation, fluoride's attack on Si, or any bond of Si or Ge but Si–O, and nothing tested HfO₂, ZrO₂, a low-k film or any III–V compound but AlN. For Si–O bonds, ωB97M-V's barriers are 13 kJ/mol (19%) too high on average for four methylsiloxanes with H₃O⁺ and OH⁻, but 30 (30%) too low against six etch rates of silica. In our own tests, three new searches in place of the one, with an earlier and less thorough way of following them up, moved 102 barriers by 4 kJ/mol (6%) on average, 13 of them by over 10, and by at most 26. Converging and vibrating the structures again in a triple-zeta basis on every atom moved 21 smaller cases' barriers by 1.2 kJ/mol (1.4%) on average, and by at most 4. The forces leave out the grid's response. Adding it, on a finer grid, moved 34 structures' free energies by 0.3 kJ/mol on average (0.4% of a typical barrier), and by at most 3.", "separate_reactants": {"about": "The zero of every level is the cluster alone at 1 mol/L, and the etchant together with its waters at 1 mol/L, each in the continuum.", "cluster": {"centre": "Si2", "centre's_charge": 1.97, "centre's_neighbours": [{"atoms": "Si2–O10", "group": "O(Si), which leaves", "length_ang": 1.622, "bond_order": 0.71, "charge": -1.02, "hydrogen_bonds_accepted": 0}, {"atoms": "Si2–O1", "group": "OH", "length_ang": 1.634, "bond_order": 0.75, "charge": -0.91, "hydrogen_bonds_accepted": 0, "angle_from_the_leaving_atom": 105}, {"atoms": "Si2–O3", "group": "OH", "length_ang": 1.631, "bond_order": 0.76, "charge": -0.91, "hydrogen_bonds_accepted": 0, "angle_from_the_leaving_atom": 111}, {"atoms": "Si2–O4", "group": "O(Si)", "length_ang": 1.618, "bond_order": 0.72, "charge": -1.02, "hydrogen_bonds_accepted": 0, "angle_from_the_leaving_atom": 111}], "highest_filled_eV": -10.744, "lowest_empty_eV": 0.69, "imaginary_modes_counted_as_real_per_cm": ["8i"]}, "etchant_with_its_waters": {"molecules": "HF + 3 H₂O", "highest_filled_eV": -11.694}}, "mechanism": "associative: the centre takes a new group, and the bond breaks afterwards", "lowest_path_found": [{"point": "the reactants' complex", "molecules": "Si₄H₈O₆ + HF + 3 H₂O", "free_energy_at_25_C_kJ_per_mol": {"ωB97M-V": 24.3, "PBE0-D3(BJ)": 18.3, "r²SCAN-D4": 18.5, "LC-ωPBE-D3(BJ)": 22.7, "ωB97M-V in C-PCM": 23.8}, "energy_without_thermal_terms_by_ωB97M-V_kJ_per_mol": -36.1, "centre": "Si2", "centre's_charge": 1.95, "centre's_neighbours": [{"atoms": "Si2–O10", "group": "O(Si), which leaves", "length_ang": 1.626, "bond_order": 0.71, "charge": -1.01, "hydrogen_bonds_accepted": 0}, {"atoms": "Si2–O1", "group": "OH", "length_ang": 1.629, "bond_order": 0.76, "charge": -0.91, "hydrogen_bonds_accepted": 1, "angle_from_the_leaving_atom": 111}, {"atoms": "Si2–O3", "group": "OH", "length_ang": 1.631, "bond_order": 0.77, "charge": -0.91, "hydrogen_bonds_accepted": 0, "angle_from_the_leaving_atom": 104}, {"atoms": "Si2–O4", "group": "O(Si)", "length_ang": 1.622, "bond_order": 0.72, "charge": -1.02, "hydrogen_bonds_accepted": 0, "angle_from_the_leaving_atom": 111}]}, {"point": "saddle 1", "what": "Between the two ends of its descents, Si2–F11 forms, H23 moves from F11 to O13, H24 moves from O12 to O1 and H26 moves from O13 to O12.", "unstable_mode_per_cm": "100i", "that_mode_mostly_changes": ["O12–H26", "O13–H26", "F11–H23"], "free_energy_at_25_C_kJ_per_mol": {"ωB97M-V": 55.3, "PBE0-D3(BJ)": 61.8, "r²SCAN-D4": 49.2, "LC-ωPBE-D3(BJ)": 60.0, "ωB97M-V in C-PCM": 71.1}, "energy_without_thermal_terms_by_ωB97M-V_kJ_per_mol": -8.7, "centre": "Si2", "centre's_charge": 1.9, "centre's_neighbours": [{"atoms": "Si2–O10", "group": "O(Si), which leaves", "length_ang": 1.667, "bond_order": 0.67, "charge": -1.02, "hydrogen_bonds_accepted": 0}, {"atoms": "Si2–O1", "group": "OH", "length_ang": 1.667, "bond_order": 0.7, "charge": -0.88, "hydrogen_bonds_accepted": 1, "angle_from_the_leaving_atom": 121}, {"atoms": "Si2–O3", "group": "OH", "length_ang": 1.708, "bond_order": 0.64, "charge": -0.95, "hydrogen_bonds_accepted": 0, "angle_from_the_leaving_atom": 96}, {"atoms": "Si2–O4", "group": "O(Si)", "length_ang": 1.667, "bond_order": 0.67, "charge": -1.02, "hydrogen_bonds_accepted": 0, "angle_from_the_leaving_atom": 115}, {"atoms": "Si2–F11", "group": "F", "length_ang": 1.915, "bond_order": 0.33, "charge": -0.59, "hydrogen_bonds_accepted": 1, "angle_from_the_leaving_atom": 85}], "other_changing_bonds": [{"atoms": "O1–H24", "length_ang": 1.616, "bond_order": 0.14}, {"atoms": "F11–H23", "length_ang": 1.493, "bond_order": 0.16}, {"atoms": "O12–H26", "length_ang": 1.327, "bond_order": 0.32}, {"atoms": "O13–H26", "length_ang": 1.116, "bond_order": 0.51}]}, {"point": "intermediate 1", "what": "an adduct", "molecules": "Si₄H₉O₆F + 3 H₂O", "free_energy_at_25_C_kJ_per_mol": {"ωB97M-V": 15.7, "PBE0-D3(BJ)": 24.7, "r²SCAN-D4": 16.6, "LC-ωPBE-D3(BJ)": 19.7, "ωB97M-V in C-PCM": 19.9}, "energy_without_thermal_terms_by_ωB97M-V_kJ_per_mol": -51.4, "centre": "Si2", "centre's_charge": 1.91, "centre's_neighbours": [{"atoms": "Si2–O10", "group": "O(Si), which leaves", "length_ang": 1.661, "bond_order": 0.67, "charge": -1.02, "hydrogen_bonds_accepted": 0}, {"atoms": "Si2–O1", "group": "OH", "length_ang": 1.657, "bond_order": 0.74, "charge": -0.91, "hydrogen_bonds_accepted": 0, "angle_from_the_leaving_atom": 120}, {"atoms": "Si2–O3", "group": "OH₂", "length_ang": 1.857, "bond_order": 0.42, "charge": -0.72, "hydrogen_bonds_accepted": 0, "angle_from_the_leaving_atom": 90}, {"atoms": "Si2–O4", "group": "O(Si)", "length_ang": 1.66, "bond_order": 0.67, "charge": -1.02, "hydrogen_bonds_accepted": 0, "angle_from_the_leaving_atom": 116}, {"atoms": "Si2–F11", "group": "F", "length_ang": 1.725, "bond_order": 0.48, "charge": -0.62, "hydrogen_bonds_accepted": 0, "angle_from_the_leaving_atom": 92}], "imaginary_modes_counted_as_real_per_cm": ["17i"]}, {"point": "saddle 2", "what": "Between the two ends of its descents, H27 moves from O3 to O13.", "unstable_mode_per_cm": "433i", "that_mode_mostly_changes": ["O3–H27", "O13–H27"], "free_energy_at_25_C_kJ_per_mol": {"ωB97M-V": 31.1, "PBE0-D3(BJ)": 33.8, "r²SCAN-D4": 22.8, "LC-ωPBE-D3(BJ)": 34.3, "ωB97M-V in C-PCM": 37.1}, "energy_without_thermal_terms_by_ωB97M-V_kJ_per_mol": -38.4, "note": "By ωB97M-V, with the thermal terms, it lies under a neighbouring minimum, and so is no barrier from that side.", "centre": "Si2", "centre's_charge": 1.91, "centre's_neighbours": [{"atoms": "Si2–O10", "group": "O(Si), which leaves", "length_ang": 1.681, "bond_order": 0.65, "charge": -1.01, "hydrogen_bonds_accepted": 1}, {"atoms": "Si2–O1", "group": "OH", "length_ang": 1.673, "bond_order": 0.7, "charge": -0.87, "hydrogen_bonds_accepted": 1, "angle_from_the_leaving_atom": 119}, {"atoms": "Si2–O3", "group": "OH", "length_ang": 1.788, "bond_order": 0.5, "charge": -0.79, "hydrogen_bonds_accepted": 1, "angle_from_the_leaving_atom": 93}, {"atoms": "Si2–O4", "group": "O(Si)", "length_ang": 1.664, "bond_order": 0.68, "charge": -1.02, "hydrogen_bonds_accepted": 0, "angle_from_the_leaving_atom": 116}, {"atoms": "Si2–F11", "group": "F", "length_ang": 1.748, "bond_order": 0.46, "charge": -0.62, "hydrogen_bonds_accepted": 0, "angle_from_the_leaving_atom": 90}], "other_changing_bonds": [{"atoms": "O3–H27", "length_ang": 1.242, "bond_order": 0.39}, {"atoms": "O13–H27", "length_ang": 1.175, "bond_order": 0.45}]}, {"point": "intermediate 2", "what": "an adduct", "molecules": "Si₄H₈O₆F⁻ + H₃O⁺ + 2 H₂O", "free_energy_at_25_C_kJ_per_mol": {"ωB97M-V": 37.6, "PBE0-D3(BJ)": 40.6, "r²SCAN-D4": 29.6, "LC-ωPBE-D3(BJ)": 41.4, "ωB97M-V in C-PCM": 45.0}, "energy_without_thermal_terms_by_ωB97M-V_kJ_per_mol": -38.3, "centre": "Si2", "centre's_charge": 1.9, "centre's_neighbours": [{"atoms": "Si2–O10", "group": "O(Si), which leaves", "length_ang": 1.686, "bond_order": 0.64, "charge": -1.0, "hydrogen_bonds_accepted": 1}, {"atoms": "Si2–O1", "group": "OH", "length_ang": 1.678, "bond_order": 0.7, "charge": -0.87, "hydrogen_bonds_accepted": 1, "angle_from_the_leaving_atom": 119}, {"atoms": "Si2–O3", "group": "OH", "length_ang": 1.762, "bond_order": 0.54, "charge": -0.83, "hydrogen_bonds_accepted": 1, "angle_from_the_leaving_atom": 94}, {"atoms": "Si2–O4", "group": "O(Si)", "length_ang": 1.669, "bond_order": 0.67, "charge": -1.02, "hydrogen_bonds_accepted": 0, "angle_from_the_leaving_atom": 116}, {"atoms": "Si2–F11", "group": "F", "length_ang": 1.763, "bond_order": 0.45, "charge": -0.62, "hydrogen_bonds_accepted": 0, "angle_from_the_leaving_atom": 89}]}, {"point": "saddle 3", "what": "Between the two ends of its descents, H23 moves from O12 to O10.", "unstable_mode_per_cm": "550i", "that_mode_mostly_changes": ["O10–H23", "O12–H23"], "free_energy_at_25_C_kJ_per_mol": {"ωB97M-V": 43.5, "PBE0-D3(BJ)": 45.3, "r²SCAN-D4": 37.4, "LC-ωPBE-D3(BJ)": 42.9, "ωB97M-V in C-PCM": 47.1}, "energy_without_thermal_terms_by_ωB97M-V_kJ_per_mol": -21.6, "centre": "Si2", "centre's_charge": 1.92, "centre's_neighbours": [{"atoms": "Si2–O10", "group": "OH(Si), which leaves", "length_ang": 1.87, "bond_order": 0.41, "charge": -0.91, "hydrogen_bonds_accepted": 0}, {"atoms": "Si2–O1", "group": "OH", "length_ang": 1.674, "bond_order": 0.69, "charge": -0.87, "hydrogen_bonds_accepted": 1, "angle_from_the_leaving_atom": 86}, {"atoms": "Si2–O3", "group": "OH", "length_ang": 1.664, "bond_order": 0.7, "charge": -0.89, "hydrogen_bonds_accepted": 0, "angle_from_the_leaving_atom": 86}, {"atoms": "Si2–O4", "group": "O(Si)", "length_ang": 1.659, "bond_order": 0.67, "charge": -1.02, "hydrogen_bonds_accepted": 0, "angle_from_the_leaving_atom": 91}, {"atoms": "Si2–F11", "group": "F", "length_ang": 1.702, "bond_order": 0.52, "charge": -0.64, "hydrogen_bonds_accepted": 0, "angle_from_the_leaving_atom": 177}], "other_changing_bonds": [{"atoms": "O10–H23", "length_ang": 1.206, "bond_order": 0.41}, {"atoms": "O12–H23", "length_ang": 1.208, "bond_order": 0.42}]}, {"point": "intermediate 3", "what": "an adduct", "molecules": "Si₄H₉O₆F + 3 H₂O", "free_energy_at_25_C_kJ_per_mol": {"ωB97M-V": 43.0, "PBE0-D3(BJ)": 49.2, "r²SCAN-D4": 42.9, "LC-ωPBE-D3(BJ)": 45.8, "ωB97M-V in C-PCM": 42.3}, "energy_without_thermal_terms_by_ωB97M-V_kJ_per_mol": -25.6, "centre": "Si2", "centre's_charge": 1.93, "centre's_neighbours": [{"atoms": "Si2–O10", "group": "OH(Si), which leaves", "length_ang": 1.955, "bond_order": 0.34, "charge": -0.86, "hydrogen_bonds_accepted": 0}, {"atoms": "Si2–O1", "group": "OH", "length_ang": 1.664, "bond_order": 0.71, "charge": -0.88, "hydrogen_bonds_accepted": 1, "angle_from_the_leaving_atom": 84}, {"atoms": "Si2–O3", "group": "OH", "length_ang": 1.656, "bond_order": 0.71, "charge": -0.89, "hydrogen_bonds_accepted": 0, "angle_from_the_leaving_atom": 83}, {"atoms": "Si2–O4", "group": "O(Si)", "length_ang": 1.648, "bond_order": 0.68, "charge": -1.02, "hydrogen_bonds_accepted": 0, "angle_from_the_leaving_atom": 89}, {"atoms": "Si2–F11", "group": "F", "length_ang": 1.683, "bond_order": 0.54, "charge": -0.63, "hydrogen_bonds_accepted": 0, "angle_from_the_leaving_atom": 176}]}, {"point": "saddle 4", "what": "Between the two ends of its descents, Si2–O10 breaks.", "unstable_mode_per_cm": "90i", "that_mode_mostly_changes": ["Si2–O10"], "free_energy_at_25_C_kJ_per_mol": {"ωB97M-V": 43.8, "PBE0-D3(BJ)": 50.1, "r²SCAN-D4": 44.1, "LC-ωPBE-D3(BJ)": 48.2, "ωB97M-V in C-PCM": 45.3}, "energy_without_thermal_terms_by_ωB97M-V_kJ_per_mol": -23.3, "centre": "Si2", "centre's_charge": 1.95, "centre's_neighbours": [{"atoms": "Si2–O10", "group": "OH(Si), which leaves", "length_ang": 2.16, "bond_order": 0.25, "charge": -0.86, "hydrogen_bonds_accepted": 0}, {"atoms": "Si2–O1", "group": "OH", "length_ang": 1.639, "bond_order": 0.77, "charge": -0.9, "hydrogen_bonds_accepted": 0, "angle_from_the_leaving_atom": 84}, {"atoms": "Si2–O3", "group": "OH", "length_ang": 1.656, "bond_order": 0.71, "charge": -0.88, "hydrogen_bonds_accepted": 1, "angle_from_the_leaving_atom": 81}, {"atoms": "Si2–O4", "group": "O(Si)", "length_ang": 1.634, "bond_order": 0.69, "charge": -1.02, "hydrogen_bonds_accepted": 0, "angle_from_the_leaving_atom": 84}, {"atoms": "Si2–F11", "group": "F", "length_ang": 1.655, "bond_order": 0.56, "charge": -0.62, "hydrogen_bonds_accepted": 0, "angle_from_the_leaving_atom": 178}]}, {"point": "the products' complex", "molecules": "Si₄H₉O₆F + 3 H₂O", "free_energy_at_25_C_kJ_per_mol": {"ωB97M-V": 11.3, "PBE0-D3(BJ)": 8.2, "r²SCAN-D4": 6.5, "LC-ωPBE-D3(BJ)": 15.1, "ωB97M-V in C-PCM": 11.9}, "energy_without_thermal_terms_by_ωB97M-V_kJ_per_mol": -52.5, "centre": "Si2", "centre's_charge": 2.0, "centre's_neighbours": [{"atoms": "Si2–O10", "group": "OH(Si), which leaves", "length_ang": 3.534, "bond_order": 0, "charge": -0.89, "hydrogen_bonds_accepted": 1}, {"atoms": "Si2–O1", "group": "OH", "length_ang": 1.624, "bond_order": 0.77, "charge": -0.91, "hydrogen_bonds_accepted": 1}, {"atoms": "Si2–O3", "group": "OH", "length_ang": 1.614, "bond_order": 0.8, "charge": -0.93, "hydrogen_bonds_accepted": 0}, {"atoms": "Si2–O4", "group": "O(Si)", "length_ang": 1.616, "bond_order": 0.73, "charge": -1.02, "hydrogen_bonds_accepted": 0}, {"atoms": "Si2–F11", "group": "F", "length_ang": 1.608, "bond_order": 0.62, "charge": -0.58, "hydrogen_bonds_accepted": 0}]}], "barrier": {"at_25_C_kJ_per_mol": {"ωB97M-V": 55.3, "PBE0-D3(BJ)": 61.8, "r²SCAN-D4": 49.2, "LC-ωPBE-D3(BJ)": 60.0, "ωB97M-V in C-PCM": 71.1}, "range_over_the_methods_kJ_per_mol": 21.9, "that_range_as_percent_of_ωB97M-V's_barrier": 40, "by_ωB97M-V_it_runs": "from the separate reactants to saddle 1", "its_parts_by_ωB97M-V_kJ_per_mol": {"energy_in_a_vacuum": 25.8, "the_continuum": -34.5, "zero_point_energy": 7.3, "thermal_enthalpy": -1.8, "minus_T_times_entropy": 58.5}, "the_same_rise_by_the_structures'_B3LYP-D4_kJ_per_mol": 70.8}, "rates": [{"celsius": 25, "barrier_by_ωB97M-V_kJ_per_mol": 55.3, "log10_of_the_rate_per_second_with_1_mol_per_L_of_etchant": {"ωB97M-V": 3.1, "PBE0-D3(BJ)": 2.0, "r²SCAN-D4": 4.2, "LC-ωPBE-D3(BJ)": 2.3, "ωB97M-V in C-PCM": 0.3}, "log10_of_the_dilute_rate_constant_from_the_separate_reactants_by_ωB97M-V_L_per_mol_s": 3.1}, {"celsius": 80, "barrier_by_ωB97M-V_kJ_per_mol": 66.4, "log10_of_the_rate_per_second_with_1_mol_per_L_of_etchant": {"ωB97M-V": 3.0, "PBE0-D3(BJ)": 2.1, "r²SCAN-D4": 4.0, "LC-ωPBE-D3(BJ)": 2.4, "ωB97M-V in C-PCM": 0.7}}], "another_path": {"mechanism": "associative: the centre takes a new group, and the bond breaks afterwards", "points": ["the reactants' complex", {"point": "saddle 5", "what": "Between the two ends of its descents, Si2–F11 forms, H23 moves from F11 to O14 and H28 moves from O14 to O13.", "unstable_mode_per_cm": "165i", "that_mode_mostly_changes": ["Si2–F11", "F11–H23"], "free_energy_at_25_C_kJ_per_mol": {"ωB97M-V": 55.4, "PBE0-D3(BJ)": 58.0, "r²SCAN-D4": 48.9, "LC-ωPBE-D3(BJ)": 56.8, "ωB97M-V in C-PCM": 63.7}, "energy_without_thermal_terms_by_ωB97M-V_kJ_per_mol": -12.0, "centre": "Si2", "centre's_charge": 1.91, "centre's_neighbours": [{"atoms": "Si2–O10", "group": "O(Si), which leaves", "length_ang": 1.678, "bond_order": 0.62, "charge": -1.02, "hydrogen_bonds_accepted": 0}, {"atoms": "Si2–O1", "group": "OH", "length_ang": 1.648, "bond_order": 0.75, "charge": -0.91, "hydrogen_bonds_accepted": 0, "angle_from_the_leaving_atom": 97}, {"atoms": "Si2–O3", "group": "OH", "length_ang": 1.665, "bond_order": 0.7, "charge": -0.88, "hydrogen_bonds_accepted": 1, "angle_from_the_leaving_atom": 97}, {"atoms": "Si2–O4", "group": "O(Si)", "length_ang": 1.646, "bond_order": 0.68, "charge": -1.01, "hydrogen_bonds_accepted": 0, "angle_from_the_leaving_atom": 100}, {"atoms": "Si2–F11", "group": "F", "length_ang": 2.105, "bond_order": 0.25, "charge": -0.62, "hydrogen_bonds_accepted": 1, "angle_from_the_leaving_atom": 177}], "other_changing_bonds": [{"atoms": "F11–H23", "length_ang": 1.33, "bond_order": 0.25}, {"atoms": "O13–H28", "length_ang": 1.463, "bond_order": 0.23}, {"atoms": "O14–H23", "length_ang": 1.072, "bond_order": 0.57}, {"atoms": "O14–H28", "length_ang": 1.051, "bond_order": 0.6}]}, "intermediate 2", "saddle 3", "intermediate 3", "saddle 4", "the products' complex"], "barrier_at_25_C_kJ_per_mol": {"ωB97M-V": 55.4, "PBE0-D3(BJ)": 58.0, "r²SCAN-D4": 48.9, "LC-ωPBE-D3(BJ)": 56.8, "ωB97M-V in C-PCM": 63.7}}, "net_reaction": {"about": "That bond's reaction with the neutral reagent, between separate molecules in the continuum with no explicit water, each at 1 mol/L but for water, which is pure. Against eight measured equilibria, ωB97M-V's net reactions are 28 kJ/mol (109%) too favourable for the four in which HF replaces a borate's OH, and 6 (47%) off on average for the rest. Against the NBS tables (Wagman et al., J. Phys. Chem. Ref. Data 11, Suppl. 2, 1982), ωB97M-V in SMD hydrates a lone HF 14 kJ/mol (43%) too weakly, and a water 4 kJ/mol (16%) too strongly, which by itself makes the side with HF too high.", "smiles": "F + O[Si]1(O)O[SiH2]O[SiH2]O[SiH2]O1 >> O[SiH2]O[SiH2]O[SiH2]O[Si](O)(O)F", "free_energy_at_25_C_kJ_per_mol": {"ωB97M-V": -5.7, "PBE0-D3(BJ)": -5.5, "r²SCAN-D4": -10.5, "LC-ωPBE-D3(BJ)": -3.1, "CCSD(T)": -1.9, "ωB97M-V in C-PCM": -3.5}, "energy_without_thermal_terms_by_ωB97M-V_kJ_per_mol": -48.8}, "other_saddles_or_held_points": {"about": "These are the structures' own B3LYP-D4 energies, with no thermal terms, above the reactants' complex. None is on the paths above.", "list": [{"between": ["the products' complex", "intermediate 2"], "is_a_saddle": true, "energy_kJ_per_mol": 40.4, "changing_bonds_ang": ["Si–O 1.90", "O–H 1.22", "O–H 1.20"]}, {"between": ["the products' complex", "intermediate 1"], "is_a_saddle": true, "energy_kJ_per_mol": 64.7, "changing_bonds_ang": ["Si–O 1.96", "O–H 1.23", "O–H 1.19"]}]}, "starts_in_the_search": 10145, "series": ["Si(OH)₂ in a ring of O and SiH₂, in which what changes is the ring's size", "Si(OH)₂–O in the ring Si(OH)₂O(SiH₂O)₃ with each etchant"], "structures_ang": {"the separate cluster": ["O -2.211 0.746 1.467", "Si -0.635 1.121 1.252", "O -0.137 2.342 2.213", "O -0.339 1.629 -0.256", "Si 0.154 1.433 -1.803", "O 0.907 -0.010 -1.973", "Si 0.904 -1.643 -1.851", "O 0.409 -2.089 -0.355", "Si 0.445 -1.830 1.262", "O 0.181 -0.243 1.573", "H -2.886 1.430 1.338", "H -0.275 2.275 3.170", "H -1.032 1.480 -2.681", "H 1.126 2.494 -2.123", "H -0.047 -2.215 -2.824", "H 2.286 -2.110 -2.078", "H 1.777 -2.171 1.799", "H -0.627 -2.641 1.869"], "the reactants' complex": ["O 1.696 0.117 0.972", "Si 1.875 -0.747 -0.397", "O 3.429 -0.893 -0.872", "O 1.225 -2.203 -0.103", "Si -0.057 -3.212 0.019", "O -1.360 -2.547 -0.710", "Si -2.374 -1.377 -1.217", "O -1.538 0.035 -1.429", "Si -0.237 0.625 -2.261", "O 1.133 -0.031 -1.654", "F -0.554 3.620 0.825", "O -0.709 -0.209 2.273", "O 2.009 2.721 0.796", "O -1.963 1.690 0.896", "H 1.851 1.110 0.940", "H 4.076 -1.268 -0.256", "H -0.356 -3.440 1.446", "H 0.273 -4.468 -0.682", "H -2.954 -1.794 -2.508", "H -3.397 -1.113 -0.191", "H -0.225 2.084 -2.061", "H -0.342 0.239 -3.681", "H -1.169 2.777 0.847", "H -0.623 -0.097 3.231", "H 0.204 -0.120 1.912", "H 1.106 3.111 0.832", "H 2.492 3.120 1.536", "H -1.527 1.004 1.482", "H -1.981 1.268 0.014"], "saddle 1": ["O -1.371 1.197 -0.044", "Si -1.075 -0.400 -0.418", "O -2.729 -0.746 -0.668", "O -0.563 -0.857 -1.937", "Si 0.883 -0.965 -2.691", "O 1.921 -1.969 -1.901", "Si 2.702 -2.209 -0.481", "O 1.658 -2.620 0.713", "Si 0.442 -2.052 1.665", "O -0.831 -1.527 0.786", "F 0.759 0.073 -0.134", "O -0.123 3.006 1.386", "O 1.954 1.752 1.276", "O -3.892 2.244 -0.127", "H -2.319 1.476 -0.095", "H -2.904 -1.658 -0.935", "H 1.510 0.363 -2.859", "H 0.630 -1.586 -4.007", "H 3.602 -3.361 -0.677", "H 3.459 -0.998 -0.101", "H 0.967 -0.981 2.540", "H -0.031 -3.195 2.471", "H 1.566 0.999 0.713", "H -0.642 2.355 0.815", "H -0.083 3.838 0.887", "H 1.063 2.411 1.397", "H 2.190 1.373 2.142", "H -4.208 2.424 0.773", "H -4.537 1.615 -0.488"], "intermediate 1": ["O -0.974 -2.858 0.434", "Si -0.306 -1.379 0.099", "O -0.152 -1.171 1.938", "O 1.333 -1.129 0.012", "Si 2.323 -0.602 -1.176", "O 1.654 0.739 -1.883", "Si 0.517 1.129 -3.018", "O -0.921 1.362 -2.281", "Si -2.002 0.820 -1.167", "O -1.263 -0.023 0.024", "F -0.418 -1.630 -1.604", "O 1.040 1.041 2.604", "O -2.410 -1.320 3.296", "O 1.181 2.569 0.353", "H -1.250 -3.352 -0.352", "H 1.428 2.035 -0.425", "H 3.589 -0.179 -0.553", "H 2.536 -1.636 -2.209", "H 0.921 2.408 -3.627", "H 0.426 0.044 -4.015", "H -3.009 -0.015 -1.855", "H -2.627 2.003 -0.545", "H -1.013 -1.227 2.452", "H -3.112 -0.821 2.847", "H 0.319 -0.317 2.219", "H 1.138 1.603 1.793", "H -2.746 -2.230 3.341", "H 1.850 3.270 0.395", "H 1.946 0.866 2.904"], "saddle 2": ["O -1.756 -0.790 -0.660", "Si -0.193 -0.194 -0.631", "O 0.363 -1.872 -0.363", "O 0.801 -0.088 -1.962", "Si 1.144 1.072 -3.064", "O 1.742 2.423 -2.345", "Si 1.524 3.517 -1.147", "O 1.544 2.782 0.318", "Si 0.687 1.878 1.383", "O 0.456 0.343 0.825", "F -0.808 1.410 -0.954", "O 0.405 -1.399 3.091", "O -0.429 -3.275 1.439", "O -2.940 -2.789 0.811", "H -2.422 -0.101 -0.797", "H 0.456 -0.782 2.329", "H -0.059 1.428 -3.845", "H 2.208 0.542 -3.939", "H 0.242 4.228 -1.335", "H 2.671 4.444 -1.188", "H 1.503 1.749 2.606", "H -0.603 2.536 1.675", "H -2.599 -2.083 0.210", "H 1.316 -1.996 -0.479", "H -0.237 -0.999 3.698", "H -1.425 -3.227 1.320", "H -0.030 -2.617 0.550", "H -0.204 -2.695 2.224", "H -3.354 -3.446 0.231"], "intermediate 2": ["O -1.735 -0.797 -0.685", "Si -0.156 -0.229 -0.644", "O 0.378 -1.888 -0.380", "O 0.836 -0.095 -1.980", "Si 1.151 1.082 -3.071", "O 1.750 2.432 -2.348", "Si 1.511 3.519 -1.148", "O 1.539 2.783 0.317", "Si 0.680 1.865 1.370", "O 0.481 0.324 0.816", "F -0.770 1.391 -0.964", "O 0.378 -1.411 3.069", "O -0.460 -3.276 1.473", "O -2.910 -2.731 0.851", "H -2.384 -0.093 -0.828", "H 0.450 -0.790 2.310", "H -0.064 1.437 -3.835", "H 2.208 0.574 -3.968", "H 0.221 4.213 -1.338", "H 2.644 4.463 -1.184", "H 1.484 1.751 2.603", "H -0.621 2.505 1.647", "H -2.574 -2.041 0.225", "H 1.330 -2.013 -0.498", "H -0.267 -1.005 3.669", "H -1.465 -3.193 1.340", "H -0.067 -2.714 0.636", "H -0.215 -2.670 2.247", "H -3.353 -3.393 0.299"], "saddle 3": ["O -0.413 -2.051 -1.022", "Si 0.952 -1.405 -0.300", "O 2.053 -0.445 -1.096", "O 1.098 -1.543 1.347", "Si 1.330 -0.546 2.619", "O 2.378 0.655 2.226", "Si 2.798 1.905 1.258", "O 1.560 2.299 0.257", "Si 0.299 1.699 -0.601", "O -0.055 0.157 -0.099", "F 1.845 -2.827 -0.582", "O -2.183 -0.194 0.984", "O -2.047 -0.686 -2.756", "O -3.813 0.292 -0.962", "H -0.305 -2.970 -1.308", "H 2.850 -0.898 -1.403", "H 1.935 -1.332 3.711", "H 0.049 0.060 3.042", "H 3.075 3.082 2.104", "H 3.984 1.522 0.467", "H 0.591 1.757 -2.042", "H -0.897 2.500 -0.269", "H -1.113 -0.007 0.456", "H -2.302 0.436 1.714", "H -2.899 0.005 0.286", "H -1.518 -0.005 -3.200", "H -1.417 -1.151 -2.153", "H -3.228 -0.044 -1.693", "H -4.606 -0.265 -0.985"], "intermediate 3": ["O -0.355 -2.032 -1.032", "Si 1.009 -1.431 -0.293", "O 2.071 -0.411 -1.051", "O 1.091 -1.531 1.349", "Si 1.353 -0.555 2.635", "O 2.396 0.645 2.235", "Si 2.817 1.908 1.284", "O 1.570 2.322 0.300", "Si 0.326 1.758 -0.598", "O -0.052 0.201 -0.108", "F 1.915 -2.822 -0.568", "O -2.247 -0.146 1.048", "O -1.897 -0.450 -2.699", "O -3.879 0.333 -1.011", "H -0.272 -2.950 -1.334", "H 2.892 -0.814 -1.367", "H 1.974 -1.361 3.702", "H 0.079 0.046 3.081", "H 3.101 3.072 2.145", "H 3.993 1.532 0.476", "H 0.656 1.794 -2.029", "H -0.876 2.555 -0.288", "H -0.971 0.065 0.385", "H -2.379 0.501 1.759", "H -2.946 0.047 0.361", "H -1.344 -1.044 -2.139", "H -2.158 -0.988 -3.461", "H -3.231 0.029 -1.698", "H -4.634 -0.271 -1.086"], "saddle 4": ["O 3.242 -1.098 0.363", "Si 2.034 -0.718 -0.677", "O 1.741 0.849 -1.123", "O 0.775 -1.753 -0.804", "Si -0.371 -2.311 -1.832", "O -1.845 -1.969 -1.208", "Si -2.673 -1.315 0.044", "O -1.633 -0.764 1.183", "Si -0.188 -0.862 1.940", "O 1.000 -0.057 1.100", "F 2.868 -1.169 -2.034", "O -0.955 1.523 -1.398", "O -1.435 2.827 0.942", "O 1.123 2.439 1.736", "H 3.074 -0.901 1.296", "H 2.189 1.124 -1.939", "H -0.244 -1.646 -3.145", "H -0.237 -3.776 -1.940", "H -3.520 -2.370 0.639", "H -3.482 -0.182 -0.439", "H 0.234 -2.268 2.062", "H -0.325 -0.187 3.244", "H 0.195 2.693 1.480", "H -1.037 2.077 -2.188", "H 0.003 1.318 -1.329", "H -1.345 2.350 0.078", "H -2.008 2.262 1.483", "H 1.702 2.950 1.150", "H 1.121 0.934 1.319"], "the products' complex": ["O 0.722 -0.089 -1.919", "Si 1.291 1.113 -0.985", "O 1.723 0.648 0.499", "O 0.256 2.347 -0.863", "Si -0.508 3.430 0.110", "O -1.116 2.658 1.419", "Si -1.952 1.355 1.961", "O -2.743 0.656 0.714", "Si -2.834 -0.388 -0.547", "O -1.400 -1.167 -0.765", "F 2.573 1.655 -1.792", "O 2.334 -1.942 0.731", "O 2.388 -2.384 -1.941", "O -0.312 -2.463 1.242", "H 1.839 -1.589 -2.111", "H 2.019 -0.292 0.649", "H 0.457 4.437 0.588", "H -1.601 4.024 -0.682", "H -1.000 0.390 2.548", "H -2.946 1.824 2.943", "H -3.915 -1.351 -0.251", "H -3.084 0.371 -1.787", "H -0.547 -1.982 2.052", "H 3.089 -2.265 1.246", "H 2.491 -2.212 -0.212", "H -0.101 -0.542 -1.579", "H 3.221 -2.221 -2.408", "H 0.661 -2.325 1.139", "H -1.005 -1.695 0.000"], "saddle 5": ["O -3.213 1.020 0.625", "Si -1.673 0.656 0.164", "O -0.853 1.603 -0.931", "O -0.738 -0.176 1.233", "Si -0.125 -1.670 1.457", "O 0.791 -2.129 0.176", "Si 0.848 -2.716 -1.352", "O -0.260 -1.973 -2.298", "Si -1.729 -1.230 -2.341", "O -2.076 -0.580 -0.897", "F -1.217 2.269 1.438", "O 1.756 0.776 -1.453", "O 2.625 0.996 1.076", "O 0.901 2.072 2.553", "H -3.261 1.729 1.283", "H -0.606 2.470 -0.575", "H -1.221 -2.648 1.638", "H 0.757 -1.618 2.637", "H 0.551 -4.165 -1.317", "H 2.191 -2.455 -1.901", "H -1.663 -0.204 -3.403", "H -2.758 -2.247 -2.646", "H -0.044 2.164 2.054", "H 0.817 1.059 -1.382", "H 2.171 1.424 -2.043", "H 2.872 0.110 1.383", "H 2.326 0.888 0.129", "H 1.605 1.613 1.924", "H 1.226 2.964 2.768"]}, "run_times": ["search by a learned potential (OrbMol-v2) plus a model of solvation (29 atoms): 716 s on 32 vCPUs (Intel Xeon).", "convergence of saddles, with the descents to their ends, by B3LYP-D4 in C-PCM water, in PySCF, 7 runs (29 atoms): 572 to 1,644 s each on 16 vCPUs (AMD EPYC, Intel Xeon).", "relaxation of the lowest candidates by B3LYP-D4 in C-PCM water, in PySCF, 5 runs (29 atoms): 444 to 607 s each on 16 vCPUs (AMD EPYC, Intel Xeon).", "vibrations by B3LYP-D4 in C-PCM water, in PySCF, 10 runs (29 atoms): 653 to 962 s each on 32 vCPUs (AMD EPYC, Intel Xeon).", "def2-TZVPD single points in PySCF, in four functionals in SMD water, and in ωB97M-V also in C-PCM and a vacuum, 12 runs (29 atoms): 648 to 874 s each on 8 vCPUs (AMD EPYC).", "search by a learned potential (OrbMol-v2) plus a model of solvation, 4 runs (11 to 20 atoms): 125 to 340 s each on 16 vCPUs (AMD EPYC).", "relaxation of the lowest candidates by B3LYP-D4 in C-PCM water, in PySCF, 2 runs (18 to 20 atoms): 297 to 342 s each on 8 vCPUs (AMD EPYC).", "vibrations by B3LYP-D4 in C-PCM water, in PySCF, 2 runs (18 to 20 atoms): 242 to 442 s each on 16 vCPUs (AMD EPYC).", "relaxation of the lowest candidates by B3LYP-D4 in C-PCM water, in PySCF, 6 runs (2 to 11 atoms): 12 to 117 s each on 4 vCPUs (AMD EPYC, Intel Xeon).", "vibrations by B3LYP-D4 in C-PCM water, in PySCF, 3 runs (2 to 11 atoms): 7 to 113 s each on 4 vCPUs (AMD EPYC, Intel Xeon).", "def2-TZVPD single points in PySCF, in four functionals in SMD water, and in ωB97M-V also in C-PCM and a vacuum, 5 runs (2 to 20 atoms): 11 to 614 s each on 4 vCPUs (AMD EPYC, Intel Xeon).", "search by a learned potential (OrbMol-v2) plus a model of solvation (2 atoms): 11 s on 4 vCPUs (AMD EPYC)."]}